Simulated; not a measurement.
{"formula": "YIn2PuSe4", "space_group": "P2/m", "property": "band gap", "method": {"name": "HSE06, without phonons or spin–orbit coupling", "program": "dft", "known_error": "We have no test on such magnets, and in our tests on four magnetic dioxides of actinides HSE06 missed the measured gap by 0.3 eV on average."}, "notes": ["Whether the gap is direct is judged in the zone of the magnetic cell, which is twice as large as the crystal's primitive cell and folds its bands.", "Spin–orbit coupling, which is left out, splits a partly filled f shell, and may change this gap markedly.", "The remaining notes are on the crystal's structure and ground state.", "A partly filled 5f shell has several states in r²SCAN, and a calculation can end in one that is up to 0.1 eV per atom above the lowest, with another gap and another ranking of the magnetic orders.", "r²SCAN puts the filled 5f levels of plutonium too high and the empty ones too low, so the real gap may be much wider than r²SCAN's.", "r²SCAN+rVV10 can choose the wrong magnetic order, or give one to a crystal that really has none."], "caution": "Some of these results are doubtful; see the notes after them.", "structure": {"cell": {"a": 7.247, "b": 4.149, "c": 7.989, "beta": 107.31}, "sites": [["Y", "1a", 0, 0, 0], ["In", "1f", 0, 0.5, 0.5], ["In", "1g", 0.5, 0, 0.5], ["Pu", "1e", 0.5, 0.5, 0], ["Se", "2m", 0.2569, 0, 0.7874], ["Se", "2n", 0.2313, 0.5, 0.2105]], "relaxed_in": "r²SCAN+rVV10", "starting_structure": "a calculated one from the Alexandria database"}, "values": {"band_gap_eV": 1.43, "gap_type": "indirect", "least_direct_gap_eV": 1.54, "band_gap_with_spin_orbit_eV": null}, "ground_state": {"method": "r²SCAN+rVV10", "program": "dft", "energy_above_hull_meV_per_atom": 61, "band_gap_eV": 0.61, "band_gap_with_spin_orbit_eV": 0.66, "magnetic_order": "antiferromagnetic"}, "notes_on_the_results": {"notes": ["HSE06's state is the lower of two that were found with the d or f orbitals filled differently, by 1 meV per atom.", "HSE06 with spin–orbit coupling isn't set up here for magnets. The change that the coupling makes in r²SCAN+rVV10 would leave a gap of 1.48 eV, but what it does to this partly filled shell there needn't hold in HSE06.", "The remaining notes are on the crystal's structure and ground state.", "The ground state's moments on plutonium are the spins alone, without the orbital moments that spin–orbit coupling brings. The real moments on plutonium, and their order, may be quite different, or they may vanish."]}, "run_times": {"this_property": ["HSE06 single point with band energies, 2 runs (16 atoms, 18 k-points, bands at 9 k-points, spin-polarised): 8.6 to 15 min each on 16 vCPUs.", "PBEsol+U single point, 2 runs (16 atoms, 6 k-points, spin-polarised): 27 to 29 s each on 4 vCPUs (Intel Xeon).", "PBEsol+U search for the lowest filling of the orbitals (16 atoms, 6 k-points, spin-polarised, light settings): 2.3 min on 4 vCPUs (Intel Xeon).", "Together these used 6.6 vCPU-hours."]}}